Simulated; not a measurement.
{"formula": "As2O5", "space_group": "P2_12_12_1", "property": "relaxed structure and ground state", "method": {"name": "PBEsol", "program": "VASP 6.6.1", "in_general": "The crystal is relaxed with density functional theory in VASP, a plane-wave PAW code, using PBEsol, a GGA functional, with spin. DFT starts from a learned potential's guess (PET-MAD or PET-OMat) where that lies near the starting structure, and from the starting structure too where the guess goes far. A few collinear magnetic orders are tried wherever a moment survives, and the relaxation keeps the starting symmetry unless such an order lowers it. All this is at 0 K, for perfectly ordered crystals, without zero-point energy, spin–orbit coupling, a Hubbard U or long-range dispersion forces. VASP gives the energies, forces and stresses, and our own optimiser moves the atoms and the cell, with the stress corrected for the finite cutoff."}, "values": {"volume_Å3_per_atom": 12.34, "density_g_per_cm3": 4.42, "formation_energy_eV_per_atom": -1.18, "band_gap_eV": 1.81, "least_direct_gap_eV": 1.81, "magnetic_order": "none"}, "structure": {"cell": {"a": 4.64, "b": 8.583, "c": 8.677}, "sites": [["As", "4a", 0.1198, 0.0331, 0.2849], ["As", "4a", 0.1232, 0.6531, 0.9017], ["O", "4a", 0.0535, 0.005, 0.4773], ["O", "4a", 0.1066, 0.3146, 0.5483], ["O", "4a", 0.1261, 0.1049, 0.7607], ["O", "4a", 0.1652, 0.5191, 0.3354], ["O", "4a", 0.2041, 0.2247, 0.2526]], "relaxed_in": "PBEsol", "starting_structure": "a measured one from the Crystallography Open Database", "before_relaxation": {"space_group": "P2_12_12_1", "cell": {"a": 4.626, "b": 8.45, "c": 8.646}, "sites": [["As", "4a", 0.116, 0.0326, 0.2836], ["As", "4a", 0.1216, 0.6525, 0.9015], ["O", "4a", 0.05, 0.0061, 0.4743], ["O", "4a", 0.0951, 0.3166, 0.5403], ["O", "4a", 0.1329, 0.1061, 0.7547], ["O", "4a", 0.1683, 0.5155, 0.3324], ["O", "4a", 0.2112, 0.2257, 0.251]]}}, "measured": ["Measured at an unlisted temperature: a = 4.626 Å, b = 8.450 Å and c = 8.646 Å (Jansen, Angewandte Chemie, 1977; COD 9012846). The relaxed volume is 2.2% larger. In the measured cell, the relaxed fractional coordinates put every atom within 0.09 Å of its measured place."], "notes_on_the_results": {"notes": ["Relaxed As₂O₅: space group P2_12_12_1, 28 atoms in the primitive cell, 12.34 Å³ per atom, 4.42 g/cm³", "Neighbours: As1 has 4 O (1 at 1.68, 1 at 1.69 and 2 at 1.71 Å) [AsO₄ tetrahedron, angles 98 to 120°]. As2 has 6 O at 1.80 to 1.87 Å [AsO₆ octahedron, angles 82 to 97°]. O1, O2, O3, O4 and O5 have 2 As at 1.68 to 1.87 Å (122 to 134° apart).", "Formation energy: −1.180 eV per atom, from grey As (space group R-3m) and O₂ molecules.", "Magnetism: no moments survive from a start with parallel spins.", "Band gap (PBEsol): 1.81 eV, direct, at Γ."]}, "run_times": {"this_calculation": ["VASP, PBEsol single point, 2 runs (28 atoms): 83 s (16 k-points, spin-polarised, light settings) and 1.8 min (60 k-points) on 32 vCPUs (AMD EPYC).", "The learned potential PET-OMat, finite-difference Hessian to precondition DFT's relaxation (28 atoms): 12 s on 4 vCPUs (AMD EPYC).", "VASP, PBEsol relaxation (28 atoms, 16 k-points, 7 steps): 5.3 min on 32 vCPUs (AMD EPYC).", "VASP, PBEsol single point with band energies (28 atoms, 24 k-points, bands at 56 k-points): 4.7 min on 32 vCPUs (AMD EPYC).", "Together these used 7.1 vCPU-hours."]}}